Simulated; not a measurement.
{"formula": "Mg2SiO4", "space_group": "Fddd", "property": "band gap under pressure", "method": {"name": "r²SCAN, from cells of slightly less and more volume with the shape and atoms relaxed, at 0 K", "program": "dft", "known_error": "In our tests of r²SCAN on nine mostly stiff crystals without moments, the gap's dE/d ln V was on average 1.0 eV from the measured one and its dE/dP 7 meV per GPa, though a soft crystal's error per GPa can be many times that."}, "notes": ["The remaining notes are on the crystal's structure and ground state.", "The gap in r²SCAN is typically 20 to 30% too narrow, by our tests."], "structure": {"origin_choice": 2, "cell": {"a": 5.826, "b": 9.288, "c": 10.772}, "sites": [["Mg", "16f", 0.125, 0.4319, 0.125], ["Si", "8a", 0.125, 0.125, 0.125], ["O", "32h", 0.0335, 0.2622, 0.4532]], "relaxed_in": "r²SCAN", "starting_structure": "a calculated one from the Alexandria database"}, "values": {"gap_slope_with_pressure_meV_per_GPa": 37.0, "gap_slope_with_log_volume_eV": -4.83, "least_direct_gap_slope_with_log_volume_eV": -4.97, "hydrostatic_bulk_modulus_GPa": 130}, "measured": ["Measured on Mg2SiO4 (orthorhombic): bulk modulus 128 GPa (single crystal, adiabatic, ultrasonic).", "Measured on Mg2SiO4 (olivine, Pnma): bulk modulus 129 GPa (single crystal, Brillouin scattering).", "Measured on Mg2SiO4 (olivine, Pnma): bulk modulus 129 GPa (adiabatic)."], "ground_state": {"method": "r²SCAN", "program": "dft", "energy_above_hull_meV_per_atom": 96, "band_gap_eV": 4.97, "magnetic_order": "none"}, "notes_on_the_results": {"notes": ["With 2% less and more volume (steps of 0.02 in ln V), and the shape and atoms relaxed, the pressure changes by +2.74 and −2.47 GPa, which is a bulk modulus of 130 GPa. Each 1% of volume changes a by 0.46%, b by 0.35% and c by 0.19%.", "The r²SCAN gap changes by +98 meV when squeezed and by −95 meV when stretched, so dE/d ln V is −4.83 eV and dE/dP is 37.0 meV per GPa.", "The least direct gap changes by +99 meV when squeezed and by −100 meV when stretched, so its dE/d ln V is −4.97 eV and its dE/dP is 38.2 meV per GPa.", "The remaining notes are on the crystal's structure and ground state.", "The crystal lies 96 meV per atom above another structure of this formula, a measured one (COD 9014297) in space group Pnma."]}, "run_times": {"this_property": ["r²SCAN relaxation in a fixed cell, 8 runs (14 atoms, 256 k-points): from 5 s (1 step) to 16 s (4 steps) on 16 vCPUs (Intel Xeon), summing to 92 s.", "r²SCAN single point with band energies, 3 runs (14 atoms, bands at 57 k-points): from 12 s to 13 s (both of those: 72 k-points) on 4 vCPUs (Intel Xeon), summing to 37 s.", "Together these used 27 vCPU-minutes."]}}